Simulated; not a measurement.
{"formula": "SrZrO3", "space_group": "R-3c", "property": "lattice thermal conductivity", "of": {"temperature_K": 300}, "method": {"name": "harmonic phonons by finite displacements in r²SCAN", "program": "Our DFT code for the forces and phonopy 4.13 for the interpolation, with our own scripts for the force constants and sums", "known_error": "In our tests of r²SCAN, 11 of 136 crystals with a measured structure had an imaginary mode, and in 7 crystals whose lowest mode was at 20i to 73i cm⁻¹, VASP's lay within 9 cm⁻¹ of it."}, "notes": ["The remaining notes are on the crystal's structure and ground state.", "The gap in r²SCAN is typically 20 to 30% too narrow, by our tests."], "caution": "Some of these results are doubtful; see the notes after them.", "values": {"conductivity_W_per_m_K": null}, "structure": {"cell": {"a": 5.837, "c": 14.178}, "sites": [["Sr", "6a", 0, 0, 0.25], ["Zr", "6b", 0, 0, 0], ["O", "18e", 0.4324, 0, 0.25]], "relaxed_in": "r²SCAN", "starting_structure": "a calculated one from the Open Quantum Materials Database"}, "ground_state": {"method": "r²SCAN", "program": "our DFT code", "energy_above_hull_meV_per_atom": 7, "magnetic_order": "none"}, "notes_on_the_results": {"notes": ["No conductivity was calculated, since the Boltzmann equation needs every phonon to be real.", "There are imaginary modes at 1 of the 8 wavevectors that were calculated. The lowest calculated mode is 40i cm⁻¹ at Γ. It has 82% of its kinetic energy on O and 18% on Sr. O moves furthest. So the crystal would distort at 0 K, unless zero-point motion prevents it. Heat can make such a structure stable, which harmonic phonons can't show.", "The remaining notes are on the crystal's structure and ground state.", "The crystal lies 7 meV per atom above another structure of this formula, a measured one (COD 1528398) in space group Pnma."]}, "run_times": {"this_property": ["Our DFT code, r²SCAN single point, 30 runs: from 7 s (10 atoms, 4×4×4 k-mesh) to 22 s (20 atoms, 32 k-points) on 4 vCPUs (AMD EPYC), summing to 8.9 min.", "Our DFT code, r²SCAN single point, 33 runs (40 atoms, 16 k-points): 11 to 16 s each on 16 vCPUs (AMD EPYC), summing to 7.4 min.", "Our DFT code, r²SCAN DFPT permittivity and Born charges with their ground state (10 atoms, 4×4×4 k-mesh, further k-points of its own for the field's response): 17 s on 4 vCPUs (AMD EPYC).", "phonopy, phonon spectrum and thermal properties from given force constants (10 atoms): 3 s on 4 vCPUs (AMD EPYC).", "phonopy, phonon density of states from given force constants (10 atoms): 2 s on 4 vCPUs (AMD EPYC).", "Together these used 2.6 vCPU-hours."]}}